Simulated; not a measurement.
{"property": "binding of a point defect to a dislocation", "host": "GaAs", "host_structure": "zinc-blende", "dislocation": "30° Shockley partial", "burgers_vector": "1/6⟨112⟩, 2.31 Å long", "line": "⟨110⟩", "glide_plane": "{111}", "core": "Ga core", "form": "glide set, with its core atoms paired along the line", "defect": "Sn in place of Ga", "series": ["Substitutes for Ga, and its vacancy, at the 30° Shockley partial (Ga core) in GaAs, by defect", "Sn in place of Ga at the dislocations of GaAs, by dislocation"], "definition": "The defect's energy in the perfect crystal less that at its best place found at the core, each over the same cell without it, so that a positive value means attraction. The defect is defined by the atoms added and removed, and may take any shape. The main value has the Fermi level at the middle of each method's own gap, and on each side the charge that HSE06 makes stable there, among those found. The cores' own bands keep their filling.", "cell": "A periodic cell of 576 atoms, 16.0 Å long along the line, has two straight dislocations of opposite sign, joined by a ribbon of intrinsic stacking fault. Each lies 19 Å from the nearest other, and the cell was strained to cancel its mean stress, except along the line. The two cores are chemically unlike, and can carry opposite charges, which shifts each one's electrostatic potential. One dislocation takes the defect.", "method": "Plane-wave PAW DFT in our DFT code, at 0 K, with no vibrations or spin–orbit coupling. Every run has a cutoff of 330 eV (the middle of its fade, and below the program's default for many elements), with our DFT code's larger frozen core for As, and Gaussian smearing of 0.01 eV. r²SCAN relaxed the structures, at its own lattice. The values in HSE06 and a dielectric-dependent r²SCAN hybrid (8.6% exact exchange, which is 1/ε∞ in r²SCAN) are single points on those. Each supercell's energy follows our DFT code's search for lower electronic states, magnetic ones included. The reference is a perfect supercell of 576 atoms with the same length along the line. Forces are under 0.02 eV/Å, at the k-point (¼, ¼, ¼). Charged cells have Kumagai and Oba's correction, with r²SCAN's static permittivity (a mean of 13.7), and the two cells are aligned by the potential at the atoms farthest from the cores. A charge counts only where our own test finds its carriers bound to the defect, and not spread through the cell or along a core. A carrier that only a hybrid's own relaxation would trap is missed.", "search": "At the core the learned potential PET-MAD made 62 relaxations, from unlike sites and from random leaps. At each charge of the main search another learned potential relaxed 42 starts. DFT relaxed 9 structures: the lowest of those and some sites picked for their strain or bonding, and at other charges its own lowest and some with a bond opened. The perfect crystal was searched likewise, with 6 in DFT.", "known_errors": "This kind of calculation missed its small check against measurements. In Si, r²SCAN binds neutral O 44% and neutral B 90% more strongly than measured, and neutral Au 53% more weakly, though measurements average over sites. A weaker check of sites, mostly against images of nitride alloys, passed with 9 of 10: in eight cases in GaN, AlN and diamond (four from one experiment) r²SCAN puts the solute on the observed side of the core, as its size alone would, and in GaN it picks the dislocation that gathers more Al, but not the one that gathers more Mg. Binding energies in other hosts, and the charge levels, are unchecked. In 15 repeats, a cell with 1.8 times the atoms changed r²SCAN's binding by 0.025 eV (3%) on average, and by up to 0.08 eV (20%) for a charged dopant in GaAs. In 5, a longer line changed it by 0.016 eV (1%) on average. In 29 random cases, two searches from different seeds, one twice as wide and neither with exchanges of atoms, gave main values within 0.05 eV in 25. For a vacancy and an interstitial in SiC they differed by 0.6 and 0.7 eV (19 and 66%). In 6 cases the energy at some charge differed by over 0.1 eV, so the other charges and the levels are less sure. On 67 bindings in 14 semiconductors, r²SCAN in VASP differed by 0.024 eV (2%) on average, and at most by 0.18 eV (43%), for Cu in InP. That leaves out five in which VASP ended in another spin state, and those in which it gave no value. In 58 tests of r²SCAN, PBEsol and RPBE on small cells, these settings gave forces within 0.5% of those at 600 eV with the default cores.", "doubts": ["A charged defect's binding here includes the electrostatic potential of a charged line, which depends on the distance to the other core, and in a real crystal on its screening."], "charge": {"at_the_core": 1, "in_the_perfect_crystal": 1}, "binding_energy_eV": {"r²SCAN": 0.61, "HSE06": 0.64, "dielectric-dependent r²SCAN hybrid": 0.63}, "agreement": "All find attraction. They span 0.03 eV, or 5% of their mean size.", "by_charge": {"+1": {"r²SCAN at the core": "3 As + 1 Ga at 2.57–2.69 Å, 0.0 μB", "r²SCAN in the perfect crystal": "4 As at 2.60 Å, 0.0 μB", "binding_eV": {"r²SCAN": 0.61, "HSE06": 0.64}}, "0": {"r²SCAN at the core": "changes the other dislocation's bonds, probably by passing carriers to it", "r²SCAN in the perfect crystal": "leaves electrons in a band"}, "−1": {"r²SCAN at the core": "changes the other dislocation's bonds, probably by passing carriers to it", "r²SCAN in the perfect crystal": "3 As + 3 Ga at 2.63–3.19 Å, 0.0 μB, and metastable, as freeing carriers to a band gains 1.26 eV"}}, "charge_levels": {"about": "Transitions between the charges that count, in eV above the perfect crystal's valence edge, so with no shallow, hydrogen-like ones. HSE06 has only the charges that r²SCAN makes stable in or near its gap, at the core or in the crystal. The core's are given only within the window in which the clean core stays neutral, as judged by the clean array's bands and by opening a bond to trap two carriers.", "r²SCAN": {"crystal's_gap": 0.96, "in_the_perfect_crystal": "none found", "window": [0.18, 0.88], "at_the_core": "none found", "binding_eV_with_the_Fermi_level_at_the_window's_ends": [0.61, 0.61]}, "HSE06": {"crystal's_gap": 1.36, "in_the_perfect_crystal": "none found", "window": [0.42, 1.27], "at_the_core": "none found", "binding_eV_with_the_Fermi_level_at_the_window's_ends": [0.64, 0.64]}}, "by_place": {"about": "r²SCAN's binding at each unlike place that it relaxed, with the charge +1 there and in the perfect crystal.", "columns": ["x from the core's middle (Å)", "y", "the clean site's volume (% over the crystal's)", "nearest atoms", "binding (eV)"], "rows": [[0.1, 0.7, -1.0, "3 As + 1 Ga at 2.57–2.69 Å", 0.61], [0.0, 0.7, -0.4, "3 As + 1 Ga at 2.57–2.69 Å", 0.59], [1.8, -2.7, 5.0, "4 As at 2.62–2.66 Å", 0.24], [-1.0, 3.9, -4.7, "4 As at 2.57–2.60 Å", 0.19], [11.1, -9.4, 0.0, "4 As at 2.60 Å", -0.01, "between the dislocations"]]}, "structures_in_r²SCAN": {"about": "Of the main states. Atoms are given in Å from the guest, with z along the line, and at the core y normal to {111}. The crystal's nearest neighbours are 2.45 Å apart. A Löwdin charge depends on its basis, and suits only a comparison of the two places.", "clean_core": {"period_ang": 8.02, "in_8.02_ang_of_line": {"rings_of_3_4_5_or_7_atoms": {"5": 3}, "atoms_without_their_four_usual_neighbours": {"Ga bonded to 3 As and 1 Ga": 2}}, "shortest_and_longest_bonds_ang": {"Ga–As": [2.41, 2.56], "Ga–Ga": [2.48, 2.48]}, "least_and_greatest_bond_angle_deg": [88, 129]}, "at_the_core": {"ang_from_the_core's_middle": 0.7, "side": "the extra half-plane's (compressed)", "clean_site's_Voronoi_volume_percent_over_the_crystal's": -1.0, "clean_site's_neighbours": {"As": 3, "Ga": 1}, "electron's_potential_energy_at_the_clean_site_over_the_far_atoms'_eV": 0.65, "nearest_atoms": "3 As + 1 Ga at 2.57–2.69 Å", "ang_off_its_site": 0.03, "host_atoms_that_moved_over_0.3_bonds": 0, "Lowdin_charge_e": 0.4, "moment_added_to_the_cell_muB": 0.0, "charge_correction_eV": 0.05, "atoms": ["Sn 0.00 0.00 0.00", "As 2.27 -1.13 0.45", "As -0.02 2.46 0.83", "As -2.13 -1.05 1.13", "Ga -0.08 0.02 -2.69", "Ga -3.38 -0.25 -0.89", "Ga -1.19 3.24 -1.16", "Ga 3.30 -0.26 -1.61", "As -2.22 -1.06 -2.89", "Ga 2.31 3.14 0.65", "As -0.05 2.39 -3.17", "Ga 1.80 -3.54 0.02", "Ga 3.20 -0.17 2.55", "As 1.96 -1.02 -3.57", "As -3.41 2.23 -0.99", "Ga -1.85 -3.49 1.51", "As 3.38 2.23 -1.38", "As -0.59 -4.23 -0.43"]}, "in_the_perfect_crystal": {"nearest_atoms": "4 As at 2.60 Å", "ang_off_its_site": 0.0, "host_atoms_that_moved_over_0.3_bonds": 0, "Lowdin_charge_e": 0.5, "moment_added_to_the_cell_muB": 0.0, "charge_correction_eV": 0.05, "atoms": ["Sn 0.00 0.00 0.00", "As 1.23 -0.87 -2.12", "As 1.23 -0.87 2.12", "As -2.45 -0.87 0.00", "As 0.00 2.60 0.00", "Ga -0.02 0.02 -4.06", "Ga -0.02 0.02 4.06", "Ga -1.18 3.31 -2.05", "Ga -3.51 0.01 -2.05", "Ga -3.51 0.01 2.05", "Ga -1.18 3.31 2.05", "Ga 3.53 0.01 -2.01", "Ga 1.16 -3.34 2.01", "Ga 3.53 0.01 2.01", "Ga 1.16 -3.34 -2.01", "Ga -2.33 -3.34 0.00", "Ga 2.37 3.31 0.00"]}}, "run_times": ["r²SCAN relaxation of the host alone in the dipole's cell, with a search for lower electronic states, in our DFT code (576 atoms): 48 s on one H200.", "a search of a defect's sites and shapes, with the learned potential PET-MAD, 2 runs (576 atoms): 151 to 207 s each on 16 vCPUs (AMD EPYC).", "r²SCAN relaxation of the defect in the dipole's cell, with a search for lower electronic states, in our DFT code, 9 runs (576 atoms): 46 to 260 s each on one H100.", "relaxations with a learned potential, and not DFT, 6 runs (576 atoms): 4 to 8 s each on one shared H100.", "HSE06 single point of the defect in the dipole's cell, with a search for lower electronic states, in our DFT code (576 atoms): 100 s on one H100.", "HSE06 single point of the host alone in the dipole's cell, with a search for lower electronic states, in our DFT code (576 atoms): 93 s on one H100.", "r²SCAN relaxation of carriers that the clean core traps, in the dipole's cell, with a search for lower electronic states, in our DFT code, 2 runs (576 atoms): 45 to 261 s each on one H200.", "HSE06 single point of carriers that the clean core traps, in the dipole's cell, with a search for lower electronic states, in our DFT code (576 atoms): 93 s on one H200.", "dielectric-dependent r²SCAN hybrid single point of the defect in the dipole's cell, with a search for lower electronic states, in our DFT code (576 atoms): 127 s on one H100.", "dielectric-dependent r²SCAN hybrid single point of the host alone in the dipole's cell, with a search for lower electronic states, in our DFT code (576 atoms): 113 s on one H200.", "r²SCAN relaxation of the host alone in the perfect supercell, with a search for lower electronic states, in our DFT code (576 atoms): 41 s on one H100.", "r²SCAN relaxation of the defect in the perfect supercell, with a search for lower electronic states, in our DFT code, 6 runs (576 atoms): 46 to 147 s each on one H100.", "HSE06 single point of the defect in the perfect supercell, with a search for lower electronic states, in our DFT code (576 atoms): 109 s on one H100.", "HSE06 single point of the host alone in the perfect supercell, with a search for lower electronic states, in our DFT code (576 atoms): 87 s on one H200.", "dielectric-dependent r²SCAN hybrid single point of the defect in the perfect supercell, with a search for lower electronic states, in our DFT code (576 atoms): 125 s on one H100.", "dielectric-dependent r²SCAN hybrid single point of the host alone in the perfect supercell, with a search for lower electronic states, in our DFT code (576 atoms): 114 s on one H200."]}